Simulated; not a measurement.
{"formula": "MnAlBr6", "space_group": "C2/m", "property": "Bader charges", "method": {"name": "r²SCAN+U+rVV10 (U = 1.7 eV on Mn), with Bader's analysis of the density", "program": "our DFT code", "known_error": "In our tests on over 100 crystals, our DFT code's and VASP's mean charges of an element differed by 0.01 e in the median, and by about 0.3 e at most, in perchlorates, where our DFT code's match a calculation with all the electrons."}, "notes": ["Sites are numbered by element in the order of the structure's list, and are given only where an element's atoms differ by 0.05 e or more.", "A Bader charge is not an oxidation state: in a salt it's usually smaller, and in an alloy it also counts how the atoms share the space.", "Our own script averages the atoms' charges, and gives any maximum of the density on a bond between two like atoms of a non-metal or metalloid to those atoms.", "The remaining notes are on the crystal's structure and ground state.", "In our tests on five chlorides and bromides, the gap in r²SCAN with a U was up to 1.5 eV too narrow.", "r²SCAN+U+rVV10 can choose the wrong magnetic order, or give one to a crystal that really has none."], "caution": "The crystal's structure or ground state is in some doubt; see the notes after the results.", "structure": {"cell": {"a": 6.558, "b": 11.094, "c": 6.277, "beta": 85.24}, "sites": [["Mn", "2a", 0, 0, 0], ["Al", "2c", 0, 0, 0.5], ["Br", "4i", 0.3122, 0, 0.2591], ["Br", "8j", 0.1458, 0.1549, 0.7429]], "relaxed_in": "r²SCAN+U+rVV10 (U = 1.7 eV on Mn)", "starting_structure": "a calculated one from the Alexandria database"}, "values": {"mean_charges_e": {"Mn": 1.42, "Al": 2.36, "Br": -0.63}, "charges_of_unlike_sites_e": {"Br1": -0.71, "Br2": -0.59}, "mean_basin_volumes_Å3": {"Mn": 10.6, "Al": 4.9, "Br": 35.3}}, "ground_state": {"method": "r²SCAN+U+rVV10", "program": "our DFT code", "energy_above_hull_meV_per_atom": 86, "magnetic_order": "antiferromagnetic"}, "notes_on_the_results": {"notes": ["The remaining notes are on the crystal's structure and ground state.", "The crystal's relaxation moved far from the starting structure."]}, "run_times": {"this_property": ["Our DFT code, r²SCAN+U+rVV10 single point with Bader charges (16 atoms, 216 k-points, spin-polarised): 68 s on 16 vCPUs (Intel Xeon)."]}}